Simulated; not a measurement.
{"formula": "PdF4", "space_group": "Fdd2", "property": "band gap under pressure", "method": {"name": "r²SCAN, from cells of slightly less and more volume with the shape and atoms relaxed, at 0 K", "program": "dft", "known_error": "In our tests of r²SCAN on nine mostly stiff crystals without moments, the gap's dE/d ln V was on average 1.0 eV from the measured one and its dE/dP 7 meV per GPa, though a soft crystal's error per GPa can be many times that."}, "notes": ["The remaining notes are on the crystal's structure and ground state.", "In our tests on compounds of Rh, Ir, Pd, Pt or Au with oxygen or a halogen, the gap in r²SCAN was typically 30 to 50% narrower than HSE06's, which may itself be too wide."], "caution": "Some of these results are doubtful; see the notes after them.", "values": {"gap_slope_with_pressure_meV_per_GPa": 7.4, "gap_slope_with_log_volume_eV": -0.25, "least_direct_gap_slope_with_log_volume_eV": -0.49, "hydrostatic_bulk_modulus_GPa": 33.1}, "structure": {"cell": {"a": 9.159, "b": 9.426, "c": 5.794}, "sites": [["Pd", "8a", 0, 0, 0], ["F", "16b", 0.1132, 0.0894, 0.7807], ["F", "16b", 0.1144, 0.0915, 0.2589]], "relaxed_in": "r²SCAN", "starting_structure": "a measured one from the Crystallography Open Database"}, "ground_state": {"method": "r²SCAN", "program": "dft", "energy_above_hull_meV_per_atom": 0, "band_gap_eV": 1.29, "magnetic_order": "none"}, "notes_on_the_results": {"notes": ["With 2% less and more volume (steps of 0.02 in ln V), and the shape and atoms relaxed, the pressure changes by +0.71 and −0.62 GPa, which is a bulk modulus of 33.1 GPa. Each 1% of volume changes a by 0.24%, b by −0.07% and c by 0.84%.", "The r²SCAN gap changes by +6 meV when squeezed and by −4 meV when stretched, so dE/d ln V is −0.25 eV and dE/dP is 7.4 meV per GPa.", "The least direct gap changes by +10 meV when squeezed and by −10 meV when stretched, so its dE/d ln V is −0.49 eV and its dE/dP is 14.9 meV per GPa.", "A slope of under 1 eV in the volume is within the method's error, so even its sign is unsure."]}, "run_times": {"this_property": ["r²SCAN relaxation in a fixed cell, 6 runs (10 atoms, 7×7×7 k-mesh): from 9 s (2 steps) to 50 s (6 steps) on 16 vCPUs (AMD EPYC), summing to 2.3 min.", "r²SCAN single point with band energies, 3 runs (10 atoms, 72 k-points, bands at 66 k-points): 9 s each on 4 vCPUs (AMD EPYC), summing to 27 s.", "Together these used 39 vCPU-minutes."]}}